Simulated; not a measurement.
{"formula": "Cu2ZnGeSe4", "space_group": "I-42m", "property": "point defect", "of": {"defect": "Cr on Zn's site"}, "method": {"name": "r²SCAN supercell at one k-point, searched from several starting structures in PBEsol, corrected for its size, and set against HSE06's band edges, with the energies of the states that are stable or nearly so from a larger supercell of 128 atoms", "program": "VASP 6.6.1, with our DFT code for the band edges and the permittivity, and pydefect 0.10.1 for the correction", "known_error": "Twenty-nine levels of Ti to Cu, nearly all in tetrahedral semiconductors, were 0.2 eV from measured ones on average, but both in gaps of over 3.5 eV were 0.8 too high; formation energies were 0.5 eV off for Schottky and Frenkel pairs, nearly all in halides, and a like calculation of neutral oxygen vacancies was 0.8 eV off; those tests had no larger supercell and no host whose gap r²SCAN closes."}, "notes": ["Charges from +4 to −2 were calculated, in a supercell of 48 atoms whose images lie 10.4 Å apart. There, at one mean-value k-point, away from Γ, VASP relaxed 33 defect structures with PBEsol, and then, with r²SCAN, the best at each charge that the defect held. A relaxation stops, often at its first step in the second functional, once it is predicted to gain under 4 meV more in the first or 8 meV in the second, and that gain is counted. One that runs out of steps may have up to 50 meV left. The size correction (after Kumagai and Oba) uses a static permittivity of 12.8 to 13.3 by axis, from our DFT code's perturbation theory with r²SCAN. That functional gives this crystal a direct gap of only 0.09 eV, so the permittivity is a rough one, from a coarse k-mesh that avoids the points of high symmetry.", "Where Cr has a partly filled d or f shell, its levels are less sure, since r²SCAN misplaces such a shell.", "Only the nearest neighbours are listed, so longer bonds may be left out.", "The remaining notes are on the crystal's structure and ground state.", "Another structure of this formula, one from our own calculations in space group I-4, lies 5 meV per atom below the crystal.", "r²SCAN puts Cu's and Ag's filled d levels too high, so such a compound's gap is typically 0.6 to 1.1 eV too narrow, and can close."], "caution": "Some of these results are doubtful; see the notes after them.", "values": {"host_band_gap_eV": 0.8, "stable_charges": null, "transition_levels": [{"charges": "+1/0", "above_valence_band_eV": null, "below_conduction_band_eV": null}], "formation_energy_with_fermi_level_at_valence_band_top_eV": {"+1": null, "0": 0.91, "-1": 1.89}, "formation_energy_with_fermi_level_in_mid_gap_eV": 0.91, "growth_for_these_energies": {"favours_the_defect": "most", "chemical_potentials_from_elements_at_0_K_eV": {"Cr": -1.48, "Zn": -1.23}, "in_equilibrium_with": ["the phases into which the crystal would decompose, in its place", "elemental Ge", "solid ZnSe from the Materials Project", "solid Cu₅Ge₂Se₇ (structure by analogy)", "solid ZnCr₂Se₄ from the Materials Project"]}, "unpaired_electrons": {"+1": 3, "0": 4}}, "structure": {"cell": {"a": 5.58, "c": 11.187}, "sites": [["Cu", "4d", 0, 0.5, 0.25], ["Zn", "2a", 0, 0, 0], ["Ge", "2b", 0, 0, 0.5], ["Se", "8i", 0.2451, 0.2451, 0.3709]], "relaxed_in": "r²SCAN", "starting_structure": "a calculated one from the Materials Project"}, "ground_state": {"method": "r²SCAN", "program": "our DFT code", "energy_above_hull_meV_per_atom": 8, "magnetic_order": "none"}, "notes_on_the_results": {"notes": ["Aligned by the mean electrostatic potential, HSE06's valence-band top lies 0.54 eV below r²SCAN's, and its conduction-band bottom 0.16 eV above r²SCAN's, whose gap is 0.10 eV with the supercell's settings. Unless it is said below, a deep level stays put while those edges move, so its depth changes by that edge's shift.", "With r²SCAN, VASP also relaxed the states that are stable or nearly so in a larger supercell, of 128 atoms whose images lie 15.8 Å apart, and corrected them likewise. That changed their energies by −0.14 eV at +1, −0.11 eV at 0 and −0.11 eV at −1. The results include those changes, while the structures, the relaxation that follows a capture and any other state's energy are the first cell's. Counting from the valence-band top, the first cell alone gave (+1/0) at 0.32 eV. Not all of that is settled. A still larger cell might move the formation energy by up to as much again, either way.", "No negative state was found to be stable in the gap (though the crossing (0/−1) lies only 0.18 eV inside the conduction band).", "At a charge of +1, with three unpaired electrons and 79% of the atoms' spin on one Cr, it has 4 Se at 2.50 Å, where Zn had 4 Se at 2.48 Å. At a charge of 0, with four unpaired electrons and 92% of the atoms' spin on one Cr, it has 4 Se at 2.50 to 2.58 Å, where Zn had 4 Se at 2.48 Å.", "These energies put the crystal 8 meV per atom above its competing phases of other formulas, which is within the functional's error, so it is taken as level with them, which narrows the chemical potentials' range or fixes them.", "The following capture's numbers are only for information, and aren't settled, since the energy of one of its two charges isn't. At a charge of +1 the defect can capture an electron from the conduction-band bottom, which frees 0.45 eV. The atoms then move, by 2.3 amu^½ Å in mass-weighted distance, and give 0.08 eV to phonons, so the emission peaks at 0.37 eV. Of that relaxation, 0.03 eV is the correction for the cell's size, mostly for the ions' polarisation beyond it. The motion and its forces are only those within the cell. They relax too little within the cell for the phonons' energy to be told from noise, but by a classical estimate the band is 0.15 eV wide at half its height at 300 K. As it came, that energy is 23 meV, for a Huang–Rhys factor of 3.6, which is only for information. The two states' parabolas cross 0.41 eV up, which is the classical barrier to capture without light. Any error in HSE06's gap passes into these energies. This isn't the light of a transition within Cr's own d or f shells, which wasn't calculated. With so little relaxation the barrier can't be told from noise either. In our tests in GaN, this method's emission peaks were 0.15 to 0.9 eV too low.", "This method gives each carrier all of its band edge's move from r²SCAN to HSE06, or none of it, though a carrier may really take a part. Carriers that several atoms near the defect share, or that spread widely only in the larger supercell, are given none, which may leave the calculated state too low at a charge of +2, +1 and 0. Carriers in a wide orbital are given all of it, which raises the calculated state by 1.1 eV at a charge of +2, and may be too much. So the energy at a charge of +2 or +1 turns on that, and isn't settled. That leaves the list of stable charges and the level (+1/0) unsettled.", "These numbers aren't settled, and are only for information. The charges that came out stable are +1 and 0. With the Fermi level at the valence-band top, the formation energy came out at 1.81 eV at a charge of +2 and 0.55 eV at +1. Counted from the valence-band top, the runs put the level (+1/0) at 0.35 eV."]}, "run_times": {"this_property": ["Our DFT code, r²SCAN single point (8 atoms, 75 k-points): 7 s on 4 vCPUs (AMD EPYC).", "Our DFT code, HSE06 single point with band energies, 2 runs (8 atoms, 5×5×5 k-mesh): 74 s (bands at 2 k-points) and 80 s (bands at 3 k-points) on 16 vCPUs (AMD EPYC).", "Our DFT code, HSE06 single point (8 atoms, 5×5×5 k-mesh): 39 s on 16 vCPUs (AMD EPYC).", "Our DFT code, r²SCAN single point with band energies (8 atoms, 147 k-points, bands at 4 k-points): 9 s on 4 vCPUs (AMD EPYC).", "Our DFT code, r²SCAN DFPT permittivity and Born charges with their ground state (8 atoms, 75 k-points): 11 min on 4 vCPUs (AMD EPYC).", "Our DFT code, r²SCAN DFPT Γ-point phonons with their ground state (8 atoms, 75 k-points): 12 min on 16 vCPUs (AMD EPYC).", "pydefect, finite-size charge corrections, 34 runs: 2 to 4 s each on 4 vCPUs, summing to 86 s.", "Its runs, timed or not, include those on the perfect crystal, and any on an element, but not those behind its hull of competing phases."]}}